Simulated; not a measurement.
{"material": "amorphous Zr₀.₈Ba₀.₂O₁.₁N₀.₄₇ on GaN", "family": "amorphous insulators on GaN and silicon carbide", "design": {"channel": "GaN", "host": "Zr", "guest": "Ba", "share": 0.2, "nitrogen": 0.3}, "what": "one periodic stack of amorphous Zr₀.₈Ba₀.₂O₁.₁N₀.₄₇ and GaN(0001), with two interfaces", "formula": "Ba8Ga120Zr33H18N142O50", "method": "Quenched from the melt with the learned potential PET-MAD, and partly relaxed in r²SCAN with the channel's inner planes held. The barriers use this stack's line-up, HSE06 edges for the channel, and dielectric-dependent PBE0 edges for the vibrating glass. The channel is two mirrored halves, whose backs are capped with hydrogen and face each other across a gap.", "check_against_measurements": {"summary": "Barriers for holes were compared with 18 photoemission values from three groups, mostly of simple oxides on GaN. A change of insulator within one group's values was 0.63 eV off, against 1.03 eV for predicting no change, but among the metal oxides alone it was hardly better than predicting no change. Barriers for electrons failed the same check (1.6 eV off, no better than no change), and oxynitrides, the interface's own dipole and the other properties are unchecked.", "properties": {"barrier for holes": {"bar": "missed, with an error in a change of 0.63 eV, where 0.5 was allowed and predicting no change gives 1.03", "least_change_taken_as_resolved": "0.65 eV"}}, "failed": {"barrier for electrons": "an error in a change of 1.63 eV, against a bar of 0.50 and 1.60 for predicting no change"}}, "known_limit": "Against 12 measured cases on GaN and SiC, ten of this method's conduction edges were within about 0.8 eV, as often high as low. MgO's was about 3 eV too low, and that of an oxide of Al and Ti 1.5 eV too high. So a change in the barrier for electrons between insulators was no better than predicting none.", "caveats": ["By our own rule, a cell is partly crystallised if its cations' strongest Bragg peak is over half a perfect crystal's. Glassy ones have 0.15 to 0.4 of it, and some lie between.", "The hybrid's gaps of these glasses can miss those of real films by about 2 eV either way. Silica's is 9.9 eV against a measured 8.9 (Afanas'ev and Stesmans, 2000), and MgO's barriers on GaN are 2.3 eV for holes and 0.1 for electrons, against a measured 1.2 and 2.8 (Supardan and colleagues, 2019)."], "against_photoemission": "This very pair wasn't compared. In the check's ZrO₂ on GaN, the insulator's conduction edge over the channel's valence edge is 0.32 eV below one group's measured value, and the barrier for holes is 0.75 eV above one group's measured value. Nitrogen moves the valence edge, and this design may miss by another amount.", "quench_ps": 13.8, "partly_crystallised": false, "strongest_bragg_peak_of_the_cations": 0.232, "barriers_ev": {"electrons": 1.444, "holes": -0.492}, "r2scan_gap_at_one_k_point_ev": 1.007, "largest_force_left_ev_angstrom": 0.074, "structure_from_learned_potential": {"lattice_angstrom": [[9.567, 5.524, 0.0], [-9.567, 5.524, 0.0], [0.0, 0.0, 47.311]], "sites_fractional": [["Ga", 0.0018, 0.4929, 0.5961], ["Ga", 0.159, 0.8269, 0.5936], ["Ga", 0.9986, 0.001, 0.593], ["Ga", 0.1649, 0.3292, 0.5832], ["Ga", 0.3296, 0.6659, 0.5923], ["Ga", 0.3354, 0.1641, 0.5951], ["Ga", 0.497, 0.4973, 0.593], ["Ga", 0.6614, 0.8297, 0.5916], ["Ga", 0.4938, 0.9944, 0.593], ["Ga", 0.6692, 0.3312, 0.5986], ["Ga", 0.8314, 0.6644, 0.5929], ["Ga", 0.8288, 0.1652, 0.5814], ["N", 0.1603, 0.6609, 0.5795], ["N", 0.3274, 0.9962, 0.5794], ["N", 0.1693, 0.1643, 0.5789], ["N", 0.3306, 0.4987, 0.5788], ["N", 0.4965, 0.8302, 0.5786], ["N", 0.5016, 0.3315, 0.5814], ["N", 0.6635, 0.6634, 0.5789], ["N", 0.8316, 0.9981, 0.5786], ["N", 0.661, 0.1641, 0.5791], ["N", 0.8346, 0.4958, 0.5816], ["N", 0.9954, 0.8332, 0.5795], ["N", 0.9986, 0.3305, 0.5769], ["Ga", 0.1654, 0.6662, 0.5385], ["Ga", 0.3318, 0.9991, 0.5385], ["Ga", 0.1678, 0.1636, 0.5371], ["Ga", 0.3362, 0.5029, 0.5369], ["Ga", 0.4996, 0.8335, 0.5378], ["Ga", 0.5006, 0.3328, 0.5395], ["Ga", 0.6668, 0.6659, 0.538], ["Ga", 0.8333, 0.9966, 0.5367], ["Ga", 0.6616, 0.1668, 0.5373], ["Ga", 0.8331, 0.4987, 0.5397], ["Ga", 0.9996, 0.8323, 0.5383], ["Ga", 0.0006, 0.3362, 0.5354], ["N", 0.0, 0.5, 0.5246], ["N", 0.1667, 0.8333, 0.5246], ["N", 0.0, 0.0, 0.5246], ["N", 0.1667, 0.3333, 0.5246], ["N", 0.3333, 0.6667, 0.5246], ["N", 0.3333, 0.1667, 0.5246], ["N", 0.5, 0.5, 0.5246], ["N", 0.6667, 0.8333, 0.5246], ["N", 0.5, 0.0, 0.5246], ["N", 0.6667, 0.3333, 0.5246], ["N", 0.8333, 0.6667, 0.5246], ["N", 0.8333, 0.1667, 0.5246], ["Ga", 0.0, 0.5, 0.4833], ["Ga", 0.1667, 0.8333, 0.4833], ["Ga", 0.0, 0.0, 0.4833], ["Ga", 0.1667, 0.3333, 0.4833], ["Ga", 0.3333, 0.6667, 0.4833], ["Ga", 0.3333, 0.1667, 0.4833], ["Ga", 0.5, 0.5, 0.4833], ["Ga", 0.6667, 0.8333, 0.4833], ["Ga", 0.5, 0.0, 0.4833], ["Ga", 0.6667, 0.3333, 0.4833], ["Ga", 0.8333, 0.6667, 0.4833], ["Ga", 0.8333, 0.1667, 0.4833], ["N", 0.1667, 0.6667, 0.4697], ["N", 0.3333, 1.0, 0.4697], ["N", 0.1667, 0.1667, 0.4697], ["N", 0.3333, 0.5, 0.4697], ["N", 0.5, 0.8333, 0.4697], ["N", 0.5, 0.3333, 0.4697], ["N", 0.6667, 0.6667, 0.4697], ["N", 0.8333, 1.0, 0.4697], ["N", 0.6667, 0.1667, 0.4697], ["N", 0.8333, 0.5, 0.4697], ["N", 0.0, 0.8333, 0.4697], ["N", 1.0, 0.3333, 0.4697], ["Ga", 0.1667, 0.6667, 0.4284], ["Ga", 0.3333, 1.0, 0.4284], ["Ga", 0.1667, 0.1667, 0.4284], ["Ga", 0.3333, 0.5, 0.4284], ["Ga", 0.5, 0.8333, 0.4284], ["Ga", 0.5, 0.3333, 0.4284], ["Ga", 0.6667, 0.6667, 0.4284], ["Ga", 0.8333, 1.0, 0.4284], ["Ga", 0.6667, 0.1667, 0.4284], ["Ga", 0.8333, 0.5, 0.4284], ["Ga", 0.0, 0.8333, 0.4284], ["Ga", 1.0, 0.3333, 0.4284], ["N", 0.0, 0.5, 0.4148], ["N", 0.1667, 0.8333, 0.4148], ["N", 0.0, 0.0, 0.4148], ["N", 0.1667, 0.3333, 0.4148], ["N", 0.3333, 0.6667, 0.4148], ["N", 0.3333, 0.1667, 0.4148], ["N", 0.5, 0.5, 0.4148], ["N", 0.6667, 0.8333, 0.4148], ["N", 0.5, 0.0, 0.4148], ["N", 0.6667, 0.3333, 0.4148], ["N", 0.8333, 0.6667, 0.4148], ["N", 0.8333, 0.1667, 0.4148], ["Ga", 0.0, 0.5, 0.3735], ["Ga", 0.1667, 0.8333, 0.3735], ["Ga", 0.0, 0.0, 0.3735], ["Ga", 0.1667, 0.3333, 0.3735], ["Ga", 0.3333, 0.6667, 0.3735], ["Ga", 0.3333, 0.1667, 0.3735], ["Ga", 0.5, 0.5, 0.3735], ["Ga", 0.6667, 0.8333, 0.3735], ["Ga", 0.5, 0.0, 0.3735], ["Ga", 0.6667, 0.3333, 0.3735], ["Ga", 0.8333, 0.6667, 0.3735], ["Ga", 0.8333, 0.1667, 0.3735], ["N", 0.1667, 0.6667, 0.3599], ["N", 0.3333, 1.0, 0.3599], ["N", 0.1667, 0.1667, 0.3599], ["N", 0.3333, 0.5, 0.3599], ["N", 0.5, 0.8333, 0.3599], ["N", 0.5, 0.3333, 0.3599], ["N", 0.6667, 0.6667, 0.3599], ["N", 0.8333, 1.0, 0.3599], ["N", 0.6667, 0.1667, 0.3599], ["N", 0.8333, 0.5, 0.3599], ["N", 0.0, 0.8333, 0.3599], ["N", 1.0, 0.3333, 0.3599], ["H", 0.3333, 1.0, 0.3384], ["H", 0.1667, 0.1667, 0.3384], ["H", 0.3333, 0.5, 0.3384], ["H", 0.5, 0.8333, 0.3384], ["H", 0.6667, 0.6667, 0.3384], ["H", 0.6667, 0.1667, 0.3384], ["H", 0.8333, 0.5, 0.3384], ["H", 0.0, 0.8333, 0.3384], ["H", 1.0, 0.3333, 0.3384], ["Ga", 0.0053, 0.5085, 0.9965], ["Ga", 0.1727, 0.8397, 0.0021], ["Ga", 0.0032, 0.0043, 0.0094], ["Ga", 0.1702, 0.3434, 0.9975], ["Ga", 0.3374, 0.6735, 0.0084], ["Ga", 0.3369, 0.1731, 0.9967], ["Ga", 0.5068, 0.5104, 0.0011], ["Ga", 0.6727, 0.843, 0.0013], ["Ga", 0.4995, 0.0071, 0.9991], ["Ga", 0.671, 0.3395, 0.9972], ["Ga", 0.837, 0.6724, 0.9974], ["Ga", 0.8353, 0.1756, 0.9984], ["N", 0.1688, 0.6706, 0.0145], ["N", 0.3356, 0.009, 0.0142], ["N", 0.1708, 0.1742, 0.0126], ["N", 0.3369, 0.5051, 0.014], ["N", 0.5051, 0.841, 0.0143], ["N", 0.5019, 0.339, 0.0126], ["N", 0.6748, 0.677, 0.0137], ["N", 0.838, 0.0103, 0.0143], ["N", 0.6682, 0.1719, 0.0131], ["N", 0.8377, 0.5079, 0.0122], ["N", 0.0015, 0.8354, 0.0142], ["N", 0.0029, 0.3407, 0.0122], ["Ga", 0.1642, 0.6657, 0.0559], ["Ga", 0.3345, 0.0022, 0.0548], ["Ga", 0.1709, 0.1707, 0.0552], ["Ga", 0.3337, 0.4985, 0.0557], ["Ga", 0.5022, 0.8364, 0.056], ["Ga", 0.501, 0.3332, 0.054], ["Ga", 0.6685, 0.6677, 0.0548], ["Ga", 0.8321, 0.0021, 0.0561], ["Ga", 0.6671, 0.1682, 0.0542], ["Ga", 0.8335, 0.5004, 0.0536], ["Ga", 0.9992, 0.8305, 0.056], ["Ga", 0.0001, 0.3345, 0.0537], ["N", 0.0, 0.5, 0.0684], ["N", 0.1667, 0.8333, 0.0684], ["N", 0.0, 0.0, 0.0684], ["N", 0.1667, 0.3333, 0.0684], ["N", 0.3333, 0.6667, 0.0684], ["N", 0.3333, 0.1667, 0.0684], ["N", 0.5, 0.5, 0.0684], ["N", 0.6667, 0.8333, 0.0684], ["N", 0.5, 0.0, 0.0684], ["N", 0.6667, 0.3333, 0.0684], ["N", 0.8333, 0.6667, 0.0684], ["N", 0.8333, 0.1667, 0.0684], ["Ga", 0.0, 0.5, 0.1098], ["Ga", 0.1667, 0.8333, 0.1098], ["Ga", 0.0, 0.0, 0.1098], ["Ga", 0.1667, 0.3333, 0.1098], ["Ga", 0.3333, 0.6667, 0.1098], ["Ga", 0.3333, 0.1667, 0.1098], ["Ga", 0.5, 0.5, 0.1098], ["Ga", 0.6667, 0.8333, 0.1098], ["Ga", 0.5, 0.0, 0.1098], ["Ga", 0.6667, 0.3333, 0.1098], ["Ga", 0.8333, 0.6667, 0.1098], ["Ga", 0.8333, 0.1667, 0.1098], ["N", 0.1667, 0.6667, 0.1233], ["N", 0.3333, 1.0, 0.1233], ["N", 0.1667, 0.1667, 0.1233], ["N", 0.3333, 0.5, 0.1233], ["N", 0.5, 0.8333, 0.1233], ["N", 0.5, 0.3333, 0.1233], ["N", 0.6667, 0.6667, 0.1233], ["N", 0.8333, 1.0, 0.1233], ["N", 0.6667, 0.1667, 0.1233], ["N", 0.8333, 0.5, 0.1233], ["N", 0.0, 0.8333, 0.1233], ["N", 1.0, 0.3333, 0.1233], ["Ga", 0.1667, 0.6667, 0.1647], ["Ga", 0.3333, 1.0, 0.1647], ["Ga", 0.1667, 0.1667, 0.1647], ["Ga", 0.3333, 0.5, 0.1647], ["Ga", 0.5, 0.8333, 0.1647], ["Ga", 0.5, 0.3333, 0.1647], ["Ga", 0.6667, 0.6667, 0.1647], ["Ga", 0.8333, 1.0, 0.1647], ["Ga", 0.6667, 0.1667, 0.1647], ["Ga", 0.8333, 0.5, 0.1647], ["Ga", 0.0, 0.8333, 0.1647], ["Ga", 1.0, 0.3333, 0.1647], ["N", 0.0, 0.5, 0.1782], ["N", 0.1667, 0.8333, 0.1782], ["N", 0.0, 0.0, 0.1782], ["N", 0.1667, 0.3333, 0.1782], ["N", 0.3333, 0.6667, 0.1782], ["N", 0.3333, 0.1667, 0.1782], ["N", 0.5, 0.5, 0.1782], ["N", 0.6667, 0.8333, 0.1782], ["N", 0.5, 0.0, 0.1782], ["N", 0.6667, 0.3333, 0.1782], ["N", 0.8333, 0.6667, 0.1782], ["N", 0.8333, 0.1667, 0.1782], ["Ga", 0.0, 0.5, 0.2196], ["Ga", 0.1667, 0.8333, 0.2196], ["Ga", 0.0, 0.0, 0.2196], ["Ga", 0.1667, 0.3333, 0.2196], ["Ga", 0.3333, 0.6667, 0.2196], ["Ga", 0.3333, 0.1667, 0.2196], ["Ga", 0.5, 0.5, 0.2196], ["Ga", 0.6667, 0.8333, 0.2196], ["Ga", 0.5, 0.0, 0.2196], ["Ga", 0.6667, 0.3333, 0.2196], ["Ga", 0.8333, 0.6667, 0.2196], ["Ga", 0.8333, 0.1667, 0.2196], ["N", 0.1667, 0.6667, 0.2331], ["N", 0.3333, 1.0, 0.2331], ["N", 0.1667, 0.1667, 0.2331], ["N", 0.3333, 0.5, 0.2331], ["N", 0.5, 0.8333, 0.2331], ["N", 0.5, 0.3333, 0.2331], ["N", 0.6667, 0.6667, 0.2331], ["N", 0.8333, 1.0, 0.2331], ["N", 0.6667, 0.1667, 0.2331], ["N", 0.8333, 0.5, 0.2331], ["N", 0.0, 0.8333, 0.2331], ["N", 1.0, 0.3333, 0.2331], ["H", 0.3333, 1.0, 0.2547], ["H", 0.1667, 0.1667, 0.2547], ["H", 0.3333, 0.5, 0.2547], ["H", 0.5, 0.8333, 0.2547], ["H", 0.6667, 0.6667, 0.2547], ["H", 0.6667, 0.1667, 0.2547], ["H", 0.8333, 0.5, 0.2547], ["H", 0.0, 0.8333, 0.2547], ["H", 1.0, 0.3333, 0.2547], ["O", 0.1867, 0.3519, 0.9598], ["N", 0.7701, 0.0091, 0.8556], ["Zr", 0.3229, 0.846, 0.875], ["Ba", 0.8796, 0.5212, 0.6665], ["N", 0.9489, 0.7667, 0.7991], ["N", 0.6335, 0.6576, 0.8489], ["Zr", 0.2232, 0.6067, 0.731], ["Zr", 0.9926, 0.961, 0.7871], ["Zr", 0.402, 0.1726, 0.8217], ["Zr", 0.3128, 0.8196, 0.6525], ["Ba", 0.0045, 0.9042, 0.8684], ["O", 0.4852, 0.1355, 0.7412], ["Zr", 0.6516, 0.6679, 0.6502], ["O", 0.2999, 0.9848, 0.6769], ["O", 0.4365, 0.0405, 0.8488], ["N", 0.7216, 0.1721, 0.9052], ["N", 0.6749, 0.3494, 0.9573], ["N", 0.5655, 0.3308, 0.8437], ["O", 0.8761, 0.5331, 0.9104], ["O", 0.5294, 0.5388, 0.9625], ["O", 0.033, 0.343, 0.843], ["Zr", 0.3113, 0.9932, 0.9382], ["O", 0.0971, 0.683, 0.7454], ["O", 0.5684, 0.8218, 0.9155], ["Ba", 0.8916, 0.2622, 0.734], ["Ba", 0.2144, 0.4408, 0.6592], ["Zr", 0.7147, 0.6706, 0.809], ["O", 0.5099, 0.2943, 0.9004], ["O", 0.2431, 0.637, 0.811], ["N", 0.5118, 0.6242, 0.7934], ["O", 0.7692, 0.4262, 0.7385], ["N", 0.4768, 0.9829, 0.6323], ["O", 0.0471, 0.1588, 0.8799], ["Zr", 0.5393, 0.8702, 0.7075], ["Zr", 0.635, 0.0089, 0.9372], ["Zr", 0.3948, 0.6012, 0.833], ["O", 0.8083, 0.6613, 0.6317], ["O", 0.4819, 0.5234, 0.6312], ["N", 0.7785, 0.8782, 0.7906], ["Zr", 0.133, 0.9741, 0.6532], ["Zr", 0.4594, 0.0075, 0.7745], ["Ba", 0.797, 0.0899, 0.6496], ["N", 0.4578, 0.6461, 0.7345], ["O", 0.696, 0.8737, 0.9627], ["O", 0.7628, 0.2655, 0.8511], ["O", 0.798, 0.8226, 0.9028], ["O", 0.7074, 0.9407, 0.736], ["N", 0.1376, 0.814, 0.6337], ["Zr", 0.8904, 0.5987, 0.7647], ["Zr", 0.8915, 0.2214, 0.877], ["O", 0.3159, 0.6647, 0.6308], ["O", 0.0035, 0.3464, 0.909], ["Zr", 0.7623, 0.3585, 0.8138], ["N", 0.2725, 0.9516, 0.7906], ["N", 0.6653, 0.2944, 0.6373], ["O", 0.4359, 0.007, 0.9033], ["O", 0.3247, 0.1495, 0.6346], ["Zr", 0.643, 0.825, 0.8753], ["Zr", 0.0257, 0.6942, 0.9326], ["O", 0.3916, 0.287, 0.7846], ["Zr", 0.6096, 0.6019, 0.7186], ["N", 0.347, 0.4385, 0.8633], ["N", 0.0147, 0.533, 0.9572], ["N", 0.432, 0.7561, 0.8615], ["Zr", 0.1406, 0.7507, 0.8092], ["Zr", 0.8796, 0.9316, 0.7138], ["Zr", 0.5779, 0.1842, 0.8772], ["O", 0.0109, 0.4359, 0.632], ["O", 0.6413, 0.5361, 0.682], ["O", 0.1553, 0.7951, 0.8493], ["Zr", 0.5169, 0.3629, 0.9413], ["Zr", 0.17, 0.2676, 0.8471], ["O", 0.6667, 0.7901, 0.6892], ["O", 0.2042, 0.7309, 0.9086], ["O", 0.6762, 0.842, 0.6302], ["O", 0.2201, 0.1189, 0.8391], ["Zr", 0.5719, 0.3272, 0.7592], ["N", 0.1689, 0.4406, 0.7586], ["N", 0.3383, 0.1766, 0.956], ["O", 0.0074, 0.8948, 0.6882], ["O", 0.0217, 0.0075, 0.7458], ["O", 0.5767, 0.2016, 0.7937], ["O", 0.1679, 0.8366, 0.9638], ["O", 0.5796, 0.9454, 0.7961], ["O", 0.124, 0.9228, 0.9155], ["Zr", 0.6897, 0.7206, 0.9369], ["O", 0.2533, 0.4023, 0.8099], ["O", 0.0963, 0.4846, 0.7014], ["N", 0.7031, 0.495, 0.789], ["O", 0.7949, 0.7144, 0.7371], ["O", 0.5912, 0.0458, 0.6865], ["Ba", 0.213, 0.9463, 0.7276], ["O", 0.4785, 0.4141, 0.7369], ["Zr", 0.3596, 0.4508, 0.7702], ["Zr", 0.7909, 0.0565, 0.8137], ["Ba", 0.2621, 0.536, 0.9211], ["O", 0.005, 0.1118, 0.8121], ["O", 0.9172, 0.1032, 0.6954], ["Zr", 0.5357, 0.461, 0.872], ["Zr", 0.8535, 0.3681, 0.9338], ["O", 0.5694, 0.548, 0.9115], ["O", 0.8513, 0.7119, 0.9579], ["O", 0.3415, 0.7439, 0.6909], ["O", 0.0159, 0.0395, 0.631], ["O", 0.8217, 0.1673, 0.959], ["N", 0.8528, 0.2491, 0.7934], ["Ba", 0.0514, 0.1268, 0.9359], ["Zr", 0.5013, 0.1413, 0.6571], ["N", 0.9666, 0.5311, 0.7983], ["Zr", 0.0686, 0.4157, 0.8], ["Zr", 0.5831, 0.8051, 0.7689], ["N", 0.4766, 0.9842, 0.9603], ["O", 0.4273, 0.8571, 0.7453]]}, "structure_after_r2scan": {"lattice_angstrom": [[9.567, 5.524, 0.0], [-9.567, 5.524, 0.0], [0.0, 0.0, 47.311]], "sites_fractional": [["Ga", 0.0012, 0.4925, 0.5965], ["Ga", 0.1588, 0.825, 0.5942], ["Ga", 0.9981, 0.9989, 0.5935], ["Ga", 0.1644, 0.3283, 0.5844], ["Ga", 0.3296, 0.6649, 0.5926], ["Ga", 0.3343, 0.1617, 0.5957], ["Ga", 0.4958, 0.495, 0.5934], ["Ga", 0.6608, 0.8274, 0.5922], ["Ga", 0.4923, 0.9923, 0.5934], ["Ga", 0.6677, 0.3286, 0.5993], ["Ga", 0.8307, 0.6622, 0.5936], ["Ga", 0.8284, 0.1644, 0.5827], ["N", 0.1606, 0.6598, 0.5795], ["N", 0.3264, 0.9947, 0.5794], ["N", 0.1684, 0.1632, 0.5792], ["N", 0.3302, 0.4975, 0.5789], ["N", 0.4967, 0.8288, 0.5786], ["N", 0.5003, 0.3294, 0.5815], ["N", 0.6632, 0.6613, 0.5791], ["N", 0.8311, 0.9969, 0.5789], ["N", 0.6603, 0.1623, 0.5792], ["N", 0.8337, 0.4941, 0.5817], ["N", 0.9947, 0.8313, 0.5797], ["N", 0.9982, 0.3294, 0.5773], ["Ga", 0.1654, 0.6662, 0.5388], ["Ga", 0.3317, 0.999, 0.5388], ["Ga", 0.1679, 0.1638, 0.5376], ["Ga", 0.3359, 0.5026, 0.5373], ["Ga", 0.4996, 0.8334, 0.5381], ["Ga", 0.5005, 0.3325, 0.5399], ["Ga", 0.6668, 0.6656, 0.5384], ["Ga", 0.8332, 0.9968, 0.5372], ["Ga", 0.6617, 0.1667, 0.5377], ["Ga", 0.833, 0.4986, 0.54], ["Ga", 0.9995, 0.832, 0.5387], ["Ga", 0.0005, 0.336, 0.5359], ["N", 0.0, 0.5, 0.5246], ["N", 0.1667, 0.8333, 0.5246], ["N", 0.0, 0.0, 0.5246], ["N", 0.1667, 0.3333, 0.5246], ["N", 0.3333, 0.6667, 0.5246], ["N", 0.3333, 0.1667, 0.5246], ["N", 0.5, 0.5, 0.5246], ["N", 0.6667, 0.8333, 0.5246], ["N", 0.5, 0.0, 0.5246], ["N", 0.6667, 0.3333, 0.5246], ["N", 0.8333, 0.6667, 0.5246], ["N", 0.8333, 0.1667, 0.5246], ["Ga", 0.0, 0.5, 0.4833], ["Ga", 0.1667, 0.8333, 0.4833], ["Ga", 0.0, 0.0, 0.4833], ["Ga", 0.1667, 0.3333, 0.4833], ["Ga", 0.3333, 0.6667, 0.4833], ["Ga", 0.3333, 0.1667, 0.4833], ["Ga", 0.5, 0.5, 0.4833], ["Ga", 0.6667, 0.8333, 0.4833], ["Ga", 0.5, 0.0, 0.4833], ["Ga", 0.6667, 0.3333, 0.4833], ["Ga", 0.8333, 0.6667, 0.4833], ["Ga", 0.8333, 0.1667, 0.4833], ["N", 0.1667, 0.6667, 0.4697], ["N", 0.3333, 1.0, 0.4697], ["N", 0.1667, 0.1667, 0.4697], ["N", 0.3333, 0.5, 0.4697], ["N", 0.5, 0.8333, 0.4697], ["N", 0.5, 0.3333, 0.4697], ["N", 0.6667, 0.6667, 0.4697], ["N", 0.8333, 1.0, 0.4697], ["N", 0.6667, 0.1667, 0.4697], ["N", 0.8333, 0.5, 0.4697], ["N", 0.0, 0.8333, 0.4697], ["N", 1.0, 0.3333, 0.4697], ["Ga", 0.1667, 0.6667, 0.4284], ["Ga", 0.3333, 1.0, 0.4284], ["Ga", 0.1667, 0.1667, 0.4284], ["Ga", 0.3333, 0.5, 0.4284], ["Ga", 0.5, 0.8333, 0.4284], ["Ga", 0.5, 0.3333, 0.4284], ["Ga", 0.6667, 0.6667, 0.4284], ["Ga", 0.8333, 1.0, 0.4284], ["Ga", 0.6667, 0.1667, 0.4284], ["Ga", 0.8333, 0.5, 0.4284], ["Ga", 0.0, 0.8333, 0.4284], ["Ga", 1.0, 0.3333, 0.4284], ["N", 0.0, 0.5, 0.4148], ["N", 0.1667, 0.8333, 0.4148], ["N", 0.0, 0.0, 0.4148], ["N", 0.1667, 0.3333, 0.4148], ["N", 0.3333, 0.6667, 0.4148], ["N", 0.3333, 0.1667, 0.4148], ["N", 0.5, 0.5, 0.4148], ["N", 0.6667, 0.8333, 0.4148], ["N", 0.5, 0.0, 0.4148], ["N", 0.6667, 0.3333, 0.4148], ["N", 0.8333, 0.6667, 0.4148], ["N", 0.8333, 0.1667, 0.4148], ["Ga", 0.0, 0.5, 0.3735], ["Ga", 0.1667, 0.8333, 0.3735], ["Ga", 0.0, 0.0, 0.3735], ["Ga", 0.1667, 0.3333, 0.3735], ["Ga", 0.3333, 0.6667, 0.3735], ["Ga", 0.3333, 0.1667, 0.3735], ["Ga", 0.5, 0.5, 0.3735], ["Ga", 0.6667, 0.8333, 0.3735], ["Ga", 0.5, 0.0, 0.3735], ["Ga", 0.6667, 0.3333, 0.3735], ["Ga", 0.8333, 0.6667, 0.3735], ["Ga", 0.8333, 0.1667, 0.3735], ["N", 0.1667, 0.6667, 0.3599], ["N", 0.3333, 1.0, 0.3599], ["N", 0.1667, 0.1667, 0.3599], ["N", 0.3333, 0.5, 0.3599], ["N", 0.5, 0.8333, 0.3599], ["N", 0.5, 0.3333, 0.3599], ["N", 0.6667, 0.6667, 0.3599], ["N", 0.8333, 1.0, 0.3599], ["N", 0.6667, 0.1667, 0.3599], ["N", 0.8333, 0.5, 0.3599], ["N", 0.0, 0.8333, 0.3599], ["N", 1.0, 0.3333, 0.3599], ["H", 0.3333, 1.0, 0.3384], ["H", 0.1667, 0.1667, 0.3384], ["H", 0.3333, 0.5, 0.3384], ["H", 0.5, 0.8333, 0.3384], ["H", 0.6667, 0.6667, 0.3384], ["H", 0.6667, 0.1667, 0.3384], ["H", 0.8333, 0.5, 0.3384], ["H", 0.0, 0.8333, 0.3384], ["H", 1.0, 0.3333, 0.3384], ["Ga", 0.0044, 0.5061, 0.9966], ["Ga", 0.1729, 0.8382, 0.0019], ["Ga", 0.0031, 0.0026, 0.0089], ["Ga", 0.1694, 0.3406, 0.9973], ["Ga", 0.3371, 0.6722, 0.0073], ["Ga", 0.3371, 0.1705, 0.9967], ["Ga", 0.5061, 0.5076, 0.001], ["Ga", 0.6729, 0.8403, 0.0012], ["Ga", 0.4998, 0.0047, 0.9988], ["Ga", 0.6715, 0.3377, 0.9974], ["Ga", 0.8369, 0.6702, 0.9973], ["Ga", 0.8344, 0.173, 0.9984], ["N", 0.1691, 0.6695, 0.0145], ["N", 0.3359, 0.0068, 0.0142], ["N", 0.171, 0.1723, 0.0128], ["N", 0.3366, 0.504, 0.0139], ["N", 0.5054, 0.8386, 0.0143], ["N", 0.502, 0.3371, 0.0128], ["N", 0.6745, 0.6744, 0.0138], ["N", 0.8379, 0.0082, 0.0145], ["N", 0.6681, 0.1698, 0.0133], ["N", 0.8377, 0.5065, 0.0125], ["N", 0.0017, 0.8341, 0.0141], ["N", 0.0024, 0.3383, 0.0124], ["Ga", 0.1645, 0.6657, 0.0556], ["Ga", 0.3346, 0.0021, 0.0546], ["Ga", 0.1708, 0.1704, 0.0548], ["Ga", 0.3336, 0.4987, 0.0553], ["Ga", 0.5019, 0.836, 0.0556], ["Ga", 0.501, 0.333, 0.0538], ["Ga", 0.6685, 0.6674, 0.0546], ["Ga", 0.8322, 0.002, 0.0558], ["Ga", 0.6669, 0.1679, 0.054], ["Ga", 0.8334, 0.5003, 0.0535], ["Ga", 0.9992, 0.8304, 0.0556], ["Ga", 1.0, 0.3343, 0.0535], ["N", 0.0, 0.5, 0.0684], ["N", 0.1667, 0.8333, 0.0684], ["N", 0.0, 0.0, 0.0684], ["N", 0.1667, 0.3333, 0.0684], ["N", 0.3333, 0.6667, 0.0684], ["N", 0.3333, 0.1667, 0.0684], ["N", 0.5, 0.5, 0.0684], ["N", 0.6667, 0.8333, 0.0684], ["N", 0.5, 0.0, 0.0684], ["N", 0.6667, 0.3333, 0.0684], ["N", 0.8333, 0.6667, 0.0684], ["N", 0.8333, 0.1667, 0.0684], ["Ga", 0.0, 0.5, 0.1098], ["Ga", 0.1667, 0.8333, 0.1098], ["Ga", 0.0, 0.0, 0.1098], ["Ga", 0.1667, 0.3333, 0.1098], ["Ga", 0.3333, 0.6667, 0.1098], ["Ga", 0.3333, 0.1667, 0.1098], ["Ga", 0.5, 0.5, 0.1098], ["Ga", 0.6667, 0.8333, 0.1098], ["Ga", 0.5, 0.0, 0.1098], ["Ga", 0.6667, 0.3333, 0.1098], ["Ga", 0.8333, 0.6667, 0.1098], ["Ga", 0.8333, 0.1667, 0.1098], ["N", 0.1667, 0.6667, 0.1233], ["N", 0.3333, 1.0, 0.1233], ["N", 0.1667, 0.1667, 0.1233], ["N", 0.3333, 0.5, 0.1233], ["N", 0.5, 0.8333, 0.1233], ["N", 0.5, 0.3333, 0.1233], ["N", 0.6667, 0.6667, 0.1233], ["N", 0.8333, 1.0, 0.1233], ["N", 0.6667, 0.1667, 0.1233], ["N", 0.8333, 0.5, 0.1233], ["N", 0.0, 0.8333, 0.1233], ["N", 1.0, 0.3333, 0.1233], ["Ga", 0.1667, 0.6667, 0.1647], ["Ga", 0.3333, 1.0, 0.1647], ["Ga", 0.1667, 0.1667, 0.1647], ["Ga", 0.3333, 0.5, 0.1647], ["Ga", 0.5, 0.8333, 0.1647], ["Ga", 0.5, 0.3333, 0.1647], ["Ga", 0.6667, 0.6667, 0.1647], ["Ga", 0.8333, 1.0, 0.1647], ["Ga", 0.6667, 0.1667, 0.1647], ["Ga", 0.8333, 0.5, 0.1647], ["Ga", 0.0, 0.8333, 0.1647], ["Ga", 1.0, 0.3333, 0.1647], ["N", 0.0, 0.5, 0.1782], ["N", 0.1667, 0.8333, 0.1782], ["N", 0.0, 0.0, 0.1782], ["N", 0.1667, 0.3333, 0.1782], ["N", 0.3333, 0.6667, 0.1782], ["N", 0.3333, 0.1667, 0.1782], ["N", 0.5, 0.5, 0.1782], ["N", 0.6667, 0.8333, 0.1782], ["N", 0.5, 0.0, 0.1782], ["N", 0.6667, 0.3333, 0.1782], ["N", 0.8333, 0.6667, 0.1782], ["N", 0.8333, 0.1667, 0.1782], ["Ga", 0.0, 0.5, 0.2196], ["Ga", 0.1667, 0.8333, 0.2196], ["Ga", 0.0, 0.0, 0.2196], ["Ga", 0.1667, 0.3333, 0.2196], ["Ga", 0.3333, 0.6667, 0.2196], ["Ga", 0.3333, 0.1667, 0.2196], ["Ga", 0.5, 0.5, 0.2196], ["Ga", 0.6667, 0.8333, 0.2196], ["Ga", 0.5, 0.0, 0.2196], ["Ga", 0.6667, 0.3333, 0.2196], ["Ga", 0.8333, 0.6667, 0.2196], ["Ga", 0.8333, 0.1667, 0.2196], ["N", 0.1667, 0.6667, 0.2331], ["N", 0.3333, 1.0, 0.2331], ["N", 0.1667, 0.1667, 0.2331], ["N", 0.3333, 0.5, 0.2331], ["N", 0.5, 0.8333, 0.2331], ["N", 0.5, 0.3333, 0.2331], ["N", 0.6667, 0.6667, 0.2331], ["N", 0.8333, 1.0, 0.2331], ["N", 0.6667, 0.1667, 0.2331], ["N", 0.8333, 0.5, 0.2331], ["N", 0.0, 0.8333, 0.2331], ["N", 1.0, 0.3333, 0.2331], ["H", 0.3333, 1.0, 0.2547], ["H", 0.1667, 0.1667, 0.2547], ["H", 0.3333, 0.5, 0.2547], ["H", 0.5, 0.8333, 0.2547], ["H", 0.6667, 0.6667, 0.2547], ["H", 0.6667, 0.1667, 0.2547], ["H", 0.8333, 0.5, 0.2547], ["H", 0.0, 0.8333, 0.2547], ["H", 1.0, 0.3333, 0.2547], ["O", 0.187, 0.3464, 0.9599], ["N", 0.765, 0.995, 0.8568], ["Zr", 0.318, 0.8341, 0.8745], ["Ba", 0.8763, 0.513, 0.6683], ["N", 0.9412, 0.7501, 0.7993], ["N", 0.6283, 0.6432, 0.8492], ["Zr", 0.2183, 0.593, 0.7318], ["Zr", 0.981, 0.9417, 0.7868], ["Zr", 0.3972, 0.1576, 0.8218], ["Zr", 0.3121, 0.8149, 0.6532], ["Ba", 0.0001, 0.8958, 0.8673], ["O", 0.475, 0.1172, 0.7418], ["Zr", 0.6487, 0.6584, 0.6507], ["O", 0.2958, 0.9788, 0.6771], ["O", 0.4334, 0.0262, 0.8491], ["N", 0.7198, 0.1629, 0.9059], ["N", 0.6746, 0.3441, 0.9579], ["N", 0.5612, 0.3161, 0.8439], ["O", 0.8764, 0.527, 0.9108], ["O", 0.5279, 0.531, 0.9627], ["O", 0.0288, 0.3283, 0.8433], ["Zr", 0.3105, 0.9872, 0.9376], ["O", 0.0923, 0.6687, 0.7465], ["O", 0.5676, 0.8075, 0.9166], ["Ba", 0.8901, 0.2484, 0.7345], ["Ba", 0.2118, 0.441, 0.6604], ["Zr", 0.7063, 0.6527, 0.8092], ["O", 0.5061, 0.2805, 0.9009], ["O", 0.2347, 0.621, 0.8126], ["N", 0.5037, 0.6091, 0.7941], ["O", 0.7632, 0.4094, 0.7383], ["N", 0.4754, 0.978, 0.6324], ["O", 0.0437, 0.1477, 0.8808], ["Zr", 0.5318, 0.8545, 0.7083], ["Zr", 0.6335, 0.999, 0.9372], ["Zr", 0.3876, 0.5878, 0.8334], ["O", 0.8071, 0.6543, 0.6322], ["O", 0.4782, 0.5156, 0.6315], ["N", 0.7697, 0.8606, 0.7912], ["Zr", 0.1279, 0.9643, 0.6538], ["Zr", 0.4516, 0.9906, 0.7753], ["Ba", 0.791, 0.0793, 0.6509], ["N", 0.4518, 0.632, 0.7343], ["O", 0.6982, 0.8681, 0.963], ["O", 0.7588, 0.2512, 0.8516], ["O", 0.7982, 0.8119, 0.9029], ["O", 0.7005, 0.9256, 0.736], ["N", 0.1364, 0.8071, 0.6339], ["Zr", 0.8829, 0.5808, 0.7648], ["Zr", 0.8878, 0.2085, 0.8772], ["O", 0.3166, 0.6629, 0.6309], ["O", 0.0007, 0.3363, 0.9095], ["Zr", 0.757, 0.3426, 0.8141], ["N", 0.2662, 0.9367, 0.7917], ["N", 0.6619, 0.2897, 0.6378], ["O", 0.4339, 0.9933, 0.9033], ["O", 0.3222, 0.1435, 0.6348], ["Zr", 0.6389, 0.8102, 0.8756], ["Zr", 0.0259, 0.6891, 0.9324], ["O", 0.3856, 0.2701, 0.7848], ["Zr", 0.6026, 0.5859, 0.7187], ["N", 0.3416, 0.4285, 0.8645], ["N", 0.0124, 0.5267, 0.9576], ["N", 0.4278, 0.7421, 0.8625], ["Zr", 0.1308, 0.7345, 0.8096], ["Zr", 0.8721, 0.9151, 0.7138], ["Zr", 0.5745, 0.1712, 0.8771], ["O", 0.0097, 0.4349, 0.6322], ["O", 0.6368, 0.5237, 0.6816], ["O", 0.1467, 0.7802, 0.8496], ["Zr", 0.5166, 0.3556, 0.9412], ["Zr", 0.1678, 0.2551, 0.8478], ["O", 0.6588, 0.7751, 0.6893], ["O", 0.2025, 0.7223, 0.909], ["O", 0.6743, 0.8339, 0.6304], ["O", 0.2262, 0.1121, 0.8422], ["Zr", 0.566, 0.3103, 0.7592], ["N", 0.1656, 0.427, 0.7591], ["N", 0.339, 0.1698, 0.9564], ["O", 0.0001, 0.8784, 0.6879], ["O", 0.0141, 0.9922, 0.7452], ["O", 0.5734, 0.1857, 0.7938], ["O", 0.1673, 0.8339, 0.9639], ["O", 0.5734, 0.9295, 0.7968], ["O", 0.1228, 0.9157, 0.9156], ["Zr", 0.6873, 0.7119, 0.9365], ["O", 0.2485, 0.3868, 0.8104], ["O", 0.0879, 0.4704, 0.7022], ["N", 0.6964, 0.4773, 0.7889], ["O", 0.7866, 0.7002, 0.7375], ["O", 0.5798, 0.029, 0.6866], ["Ba", 0.2069, 0.9309, 0.7285], ["O", 0.4732, 0.3988, 0.7369], ["Zr", 0.3544, 0.4339, 0.7706], ["Zr", 0.7855, 0.0405, 0.8145], ["Ba", 0.2624, 0.5277, 0.92], ["O", 0.9986, 0.0853, 0.8146], ["O", 0.91, 0.088, 0.6955], ["Zr", 0.5296, 0.4463, 0.8718], ["Zr", 0.8534, 0.3618, 0.9335], ["O", 0.5701, 0.5368, 0.9114], ["O", 0.8511, 0.707, 0.9583], ["O", 0.3327, 0.731, 0.691], ["O", 0.0137, 0.0328, 0.6314], ["O", 0.8189, 0.1604, 0.9596], ["N", 0.8515, 0.2334, 0.7941], ["Ba", 0.05, 0.1194, 0.9354], ["Zr", 0.4985, 0.1355, 0.6575], ["N", 0.9586, 0.5138, 0.7987], ["Zr", 0.0642, 0.4012, 0.8005], ["Zr", 0.5763, 0.7892, 0.7695], ["N", 0.4743, 0.9743, 0.9604], ["O", 0.4182, 0.8389, 0.7458]]}, "definitions": "The barrier for holes is the channel's valence edge less the insulator's, and that for electrons is the insulator's conduction edge less the channel's. By our own rule, the glass's valence edge passes over one filled level for every 20 anions, which in oxides usually puts it 0.2 to 0.7 eV under the highest, and with nitrogen can put it further. Its conduction edge passes over up to as many empty levels that are spread over fewer than ten atoms.", "run_times": ["r²SCAN and HSE06 on the channel's crystal (4 atoms): 11 s on 16 vCPUs (Intel Xeon).", "melt, quench and vibrations of the glass with PET-MAD, 6 runs (100 atoms): 878 to 2,036 s each on 4 vCPUs (AMD EPYC, Intel Xeon).", "r²SCAN relaxation of the glass in the DFT code, 6 runs (100 atoms): 251 to 513 s each on 16 vCPUs (AMD EPYC, Intel Xeon).", "levels of the glass in the DFT code, once with HSE06 and twice with dielectric-dependent PBE0, 6 runs (100 atoms): 338 to 525 s each on 16 vCPUs (AMD EPYC, Intel Xeon).", "melt and quench of the insulator on the channel with PET-MAD, 10 runs (281 atoms): 863 to 5,090 s each on 16 vCPUs (AMD EPYC, Intel Xeon).", "r²SCAN relaxation of the stack in the DFT code, 10 runs (371 atoms): 368 to 1,240 s each on 16 vCPUs (AMD EPYC, Intel Xeon)."]}